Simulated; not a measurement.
{"series": "A molecule breaks one of a surface atom's bonds (the etchant: HF; the proton's relay: NH₃; the surface: amorphous SiO₂ with 4.1 OH per nm²; the site: 2; the atom's bonds to the solid: 2; the kind of bond: an end group's)", "what_changes": "the atom's end groups", "about": "These values are gathered from the members' own records, and the series may have further members that aren't given here. A pair of members is compared in the methods that have both. The methods disagree on it if two put it in opposite orders, each by more than any stated margin, and it's otherwise too close to tell if one is within that margin. Signs are counted likewise. A percentage is null where the mean size is within the margin. Agreement between methods doesn't show that they're right.", "quantities": [{"quantity": "the largest rise on the whole way from the reactants to the products, any desorption included, in eV", "methods_and_checks": ["Plane-wave PAW DFT on slabs in the DFT code, with no zero-point terms. A learned potential proposed the structures, r²SCAN+rVV10 converged them, and any other method is a single point on those. Where 17 saddles from the same search were set against experiments, mostly for small molecules on silicon and metals, r²SCAN+rVV10's energy from the gas was off by 0.38 eV on average (70% of their mean size), and too low in 16. Against seven measured activation energies of eliminations from silanes, halodisilanes and germanes in the gas, r²SCAN+rVV10 with zero-point terms was off by 0.18 eV on average (8%), and missed our mark on the changes between like reactions (0.28 eV off, or about 100% of their mean size). On those molecules ωB97M-V (7%) and CCSD(T) (5%) met our marks. The highest step of one atom's removal didn't predict the measured activation energies of eight whole etches of Si and SiO₂, and missed our mark. Three of those, all by halogens or their atoms, had a stage for which no path to a stable product was found, and the other five were off by 0.8 eV on average (about 80%). RPBE has no dispersion term, so can put a state that dispersion binds, as it does a large adsorbed molecule, far too high. The methods' agreement is therefore also counted without it. A value “on a cluster” is a hybrid's on the slab, corrected to the named method on a cluster that is cut from it, and so isn't independent of that hybrid's."], "members": [{"member": "(OH)₂, bond to OH", "note": "Its own record lists a doubt. It counts from an adsorbed form off the path, in which one gas lies 5.7 Å from the nearest of the surface's reacting atoms, and 0.21 eV of it in r²SCAN+rVV10 is only the rise from there to the path's start. In its adsorbed complex a proton is shared or has passed to a base. It includes the relay's own desorption.", "r²SCAN+rVV10": 1.58, "CCSD(T) on a cluster": 1.3, "HSE06-D3(BJ)": 1.56, "rev-vdW-DF2": 1.62, "RPBE": 1.19, "ωB97M-V": 1.39}, {"member": "F(OH), bond to OH", "note": "Its own record lists a doubt. Its path starts with one bond already parted, for which no saddle was located. In its adsorbed state a proton is shared or has passed to a base. It includes the relay's own desorption.", "r²SCAN+rVV10": 1.45, "CCSD(T) on a cluster": 1.1, "HSE06-D3(BJ)": 1.32, "rev-vdW-DF2": 1.38, "RPBE": 0.63, "ωB97M-V": 1.22}], "agreement": {"margin": 0.03, "all methods but CCSD(T) on a cluster and RPBE": {"on_each_member's_sign": {"agree": 2, "disagree": 0}, "on_each_pair's_order": {"agree": 1, "disagree": 0}}, "all methods": {"on_each_member's_sign": {"agree": 2, "disagree": 0}, "on_each_pair's_order": {"agree": 1, "disagree": 0}}, "HSE06-D3(BJ) against r²SCAN+rVV10": {"on_each_member's_sign": {"agree": 2, "disagree": 0}, "on_each_pair's_order": {"agree": 1, "disagree": 0}, "mean_difference": -0.075, "mean_absolute_difference_as_percent_of_the_mean_size": 5.0, "mean_absolute_difference_in_changes_between_members_as_percent_of_their_mean_size": 84.6}, "rev-vdW-DF2 against r²SCAN+rVV10": {"on_each_member's_sign": {"agree": 2, "disagree": 0}, "on_each_pair's_order": {"agree": 1, "disagree": 0}, "mean_difference": -0.015, "mean_absolute_difference_as_percent_of_the_mean_size": 3.6, "mean_absolute_difference_in_changes_between_members_as_percent_of_their_mean_size": 84.6}, "ωB97M-V against r²SCAN+rVV10": {"on_each_member's_sign": {"agree": 2, "disagree": 0}, "on_each_pair's_order": {"agree": 1, "disagree": 0}, "mean_difference": -0.21, "mean_absolute_difference_as_percent_of_the_mean_size": 13.9, "mean_absolute_difference_in_changes_between_members_as_percent_of_their_mean_size": 30.8}, "CCSD(T) on a cluster against r²SCAN+rVV10": {"on_each_member's_sign": {"agree": 2, "disagree": 0}, "on_each_pair's_order": {"agree": 1, "disagree": 0}, "mean_difference": -0.315, "mean_absolute_difference_as_percent_of_the_mean_size": 20.8, "mean_absolute_difference_in_changes_between_members_as_percent_of_their_mean_size": 53.8}, "RPBE against r²SCAN+rVV10": {"on_each_member's_sign": {"agree": 2, "disagree": 0}, "on_each_pair's_order": {"agree": 1, "disagree": 0}, "mean_difference": -0.605, "mean_absolute_difference_as_percent_of_the_mean_size": 39.9, "mean_absolute_difference_in_changes_between_members_as_percent_of_their_mean_size": 330.8}}}, {"quantity": "the adsorption energy, in eV", "methods_and_checks": ["Plane-wave PAW DFT on slabs in the DFT code, with no zero-point terms. A learned potential proposed the structures, r²SCAN+rVV10 converged them, and any other method is a single point on those. Where 17 saddles from the same search were set against experiments, mostly for small molecules on silicon and metals, r²SCAN+rVV10's energy from the gas was off by 0.38 eV on average (70% of their mean size), and too low in 16. Against seven measured activation energies of eliminations from silanes, halodisilanes and germanes in the gas, r²SCAN+rVV10 with zero-point terms was off by 0.18 eV on average (8%), and missed our mark on the changes between like reactions (0.28 eV off, or about 100% of their mean size). On those molecules ωB97M-V (7%) and CCSD(T) (5%) met our marks. The highest step of one atom's removal didn't predict the measured activation energies of eight whole etches of Si and SiO₂, and missed our mark. Three of those, all by halogens or their atoms, had a stage for which no path to a stable product was found, and the other five were off by 0.8 eV on average (about 80%). RPBE has no dispersion term, so can put a state that dispersion binds, as it does a large adsorbed molecule, far too high. The methods' agreement is therefore also counted without it. A value “on a cluster” is a hybrid's on the slab, corrected to the named method on a cluster that is cut from it, and so isn't independent of that hybrid's."], "members": [{"member": "(OH)₂, bond to OH", "note": "Its own record lists a doubt. In its adsorbed complex a proton is shared or has passed to a base.", "r²SCAN+rVV10": -1.83, "CCSD(T) on a cluster": -1.55, "HSE06-D3(BJ)": -1.76, "rev-vdW-DF2": -1.81, "RPBE": -1.2, "ωB97M-V": -1.62}, {"member": "F(OH), bond to OH", "note": "Its own record lists a doubt. Its path starts with one bond already parted, for which no saddle was located. In its adsorbed state a proton is shared or has passed to a base.", "r²SCAN+rVV10": -1.74, "CCSD(T) on a cluster": -1.38, "HSE06-D3(BJ)": -1.48, "rev-vdW-DF2": -1.57, "RPBE": -0.74, "ωB97M-V": -1.48}], "agreement": {"margin": 0.03, "all methods but CCSD(T) on a cluster and RPBE": {"on_each_member's_sign": {"agree": 2, "disagree": 0}, "on_each_pair's_order": {"agree": 1, "disagree": 0}}, "all methods": {"on_each_member's_sign": {"agree": 2, "disagree": 0}, "on_each_pair's_order": {"agree": 1, "disagree": 0}}, "HSE06-D3(BJ) against r²SCAN+rVV10": {"on_each_member's_sign": {"agree": 2, "disagree": 0}, "on_each_pair's_order": {"agree": 1, "disagree": 0}, "mean_difference": 0.165, "mean_absolute_difference_as_percent_of_the_mean_size": 9.2, "mean_absolute_difference_in_changes_between_members_as_percent_of_their_mean_size": 211.1}, "rev-vdW-DF2 against r²SCAN+rVV10": {"on_each_member's_sign": {"agree": 2, "disagree": 0}, "on_each_pair's_order": {"agree": 1, "disagree": 0}, "mean_difference": 0.095, "mean_absolute_difference_as_percent_of_the_mean_size": 5.3, "mean_absolute_difference_in_changes_between_members_as_percent_of_their_mean_size": 166.7}, "ωB97M-V against r²SCAN+rVV10": {"on_each_member's_sign": {"agree": 2, "disagree": 0}, "on_each_pair's_order": {"agree": 1, "disagree": 0}, "mean_difference": 0.235, "mean_absolute_difference_as_percent_of_the_mean_size": 13.2, "mean_absolute_difference_in_changes_between_members_as_percent_of_their_mean_size": 55.6}, "CCSD(T) on a cluster against r²SCAN+rVV10": {"on_each_member's_sign": {"agree": 2, "disagree": 0}, "on_each_pair's_order": {"agree": 1, "disagree": 0}, "mean_difference": 0.32, "mean_absolute_difference_as_percent_of_the_mean_size": 17.9, "mean_absolute_difference_in_changes_between_members_as_percent_of_their_mean_size": 88.9}, "RPBE against r²SCAN+rVV10": {"on_each_member's_sign": {"agree": 2, "disagree": 0}, "on_each_pair's_order": {"agree": 1, "disagree": 0}, "mean_difference": 0.815, "mean_absolute_difference_as_percent_of_the_mean_size": 45.7, "mean_absolute_difference_in_changes_between_members_as_percent_of_their_mean_size": 411.1}}}, {"quantity": "the reaction energy, in eV", "methods_and_checks": ["Plane-wave PAW DFT on slabs in the DFT code, with no zero-point terms. A learned potential proposed the structures, r²SCAN+rVV10 converged them, and any other method is a single point on those. Where 17 saddles from the same search were set against experiments, mostly for small molecules on silicon and metals, r²SCAN+rVV10's energy from the gas was off by 0.38 eV on average (70% of their mean size), and too low in 16. Against seven measured activation energies of eliminations from silanes, halodisilanes and germanes in the gas, r²SCAN+rVV10 with zero-point terms was off by 0.18 eV on average (8%), and missed our mark on the changes between like reactions (0.28 eV off, or about 100% of their mean size). On those molecules ωB97M-V (7%) and CCSD(T) (5%) met our marks. The highest step of one atom's removal didn't predict the measured activation energies of eight whole etches of Si and SiO₂, and missed our mark. Three of those, all by halogens or their atoms, had a stage for which no path to a stable product was found, and the other five were off by 0.8 eV on average (about 80%). RPBE has no dispersion term, so can put a state that dispersion binds, as it does a large adsorbed molecule, far too high. The methods' agreement is therefore also counted without it. A value “on a cluster” is a hybrid's on the slab, corrected to the named method on a cluster that is cut from it, and so isn't independent of that hybrid's."], "members": [{"member": "(OH)₂, bond to OH", "note": "Its own record lists a doubt. In its adsorbed complex a proton is shared or has passed to a base. It's to the lowest product found. The path's own is -0.26 eV in r²SCAN+rVV10.", "r²SCAN+rVV10": -0.31, "CCSD(T) on a cluster": -0.3, "HSE06-D3(BJ)": -0.27, "rev-vdW-DF2": -0.27, "RPBE": -0.41, "ωB97M-V": -0.29}, {"member": "F(OH), bond to OH", "note": "Its own record lists a doubt. In its adsorbed state a proton is shared or has passed to a base.", "r²SCAN+rVV10": -0.29, "CCSD(T) on a cluster": -0.28, "HSE06-D3(BJ)": -0.16, "rev-vdW-DF2": -0.2, "RPBE": -0.17, "ωB97M-V": -0.27}], "agreement": {"margin": 0.03, "all methods but CCSD(T) on a cluster and RPBE": {"on_each_member's_sign": {"agree": 2, "disagree": 0}, "on_each_pair's_order": {"agree": 0, "disagree": 0, "too_close_to_tell": 1}}, "all methods": {"on_each_member's_sign": {"agree": 2, "disagree": 0}, "on_each_pair's_order": {"agree": 0, "disagree": 0, "too_close_to_tell": 1}}, "HSE06-D3(BJ) against r²SCAN+rVV10": {"on_each_member's_sign": {"agree": 2, "disagree": 0}, "on_each_pair's_order": {"agree": 0, "disagree": 0, "too_close_to_tell": 1}, "mean_difference": 0.085, "mean_absolute_difference_as_percent_of_the_mean_size": 28.3, "mean_absolute_difference_in_changes_between_members_as_percent_of_their_mean_size": null}, "rev-vdW-DF2 against r²SCAN+rVV10": {"on_each_member's_sign": {"agree": 2, "disagree": 0}, "on_each_pair's_order": {"agree": 0, "disagree": 0, "too_close_to_tell": 1}, "mean_difference": 0.065, "mean_absolute_difference_as_percent_of_the_mean_size": 21.7, "mean_absolute_difference_in_changes_between_members_as_percent_of_their_mean_size": null}, "ωB97M-V against r²SCAN+rVV10": {"on_each_member's_sign": {"agree": 2, "disagree": 0}, "on_each_pair's_order": {"agree": 0, "disagree": 0, "too_close_to_tell": 1}, "mean_difference": 0.02, "mean_absolute_difference_as_percent_of_the_mean_size": 6.7, "mean_absolute_difference_in_changes_between_members_as_percent_of_their_mean_size": null}, "CCSD(T) on a cluster against r²SCAN+rVV10": {"on_each_member's_sign": {"agree": 2, "disagree": 0}, "on_each_pair's_order": {"agree": 0, "disagree": 0, "too_close_to_tell": 1}, "mean_difference": 0.01, "mean_absolute_difference_as_percent_of_the_mean_size": 3.3, "mean_absolute_difference_in_changes_between_members_as_percent_of_their_mean_size": null}, "RPBE against r²SCAN+rVV10": {"on_each_member's_sign": {"agree": 2, "disagree": 0}, "on_each_pair's_order": {"agree": 0, "disagree": 0, "too_close_to_tell": 1}, "mean_difference": 0.01, "mean_absolute_difference_as_percent_of_the_mean_size": 36.7, "mean_absolute_difference_in_changes_between_members_as_percent_of_their_mean_size": null}}}]}